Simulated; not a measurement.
{"series": "Wet etching by water, with 3 further water molecules: Ge(GeH₃)–GeH₃, with H or OH on the centre", "what_changes": "the number of OH groups on the centre", "about": "These values are gathered from the members' own records, and the series may have further members that aren't given here. A pair of members is compared in the methods that have both. The methods disagree on it if two put it in opposite orders, each by more than any stated margin, and it's otherwise too close to tell if one is within that margin. Signs are counted likewise. A percentage is null where the mean size is within the margin. Agreement between methods doesn't show that they're right.", "quantities": [{"quantity": "the free-energy barrier at 25 °C, in kJ/mol, as the largest rise from the separate reactants, their complex or an intermediate", "methods_and_checks": ["Each cluster is a free molecule, whose name gives the bond that breaks after a dash, or as atoms 1 and 2 of its SMILES, and one step's rate isn't a film's etch rate. The functionals' values are def2-TZVPD single points by PySCF 2.15.1, in SMD water unless another continuum is named, on B3LYP-D4's structures, which a learned potential proposed, and with B3LYP-D4's vibrations. Any CCSD(T) is Psi4 1.11's DLPNO, with MP2's correction to the basis limit and ωB97M-V's solvation. The separate reactants are the cluster alone, and the etchant with its waters, each at 1 mol/L but for water, which is pure. Every method's barrier is along the path whose top is the lowest found by ωB97M-V, though it may start from a minimum beside that path, and every method's highest free energy is on that same path, which needn't be the lowest by the other methods. These calculations missed their check against measurements. ωB97M-V's barriers are 13 kJ/mol (17%) off on average for molecules in water, and order 49 of 53 clearly different pairs rightly, but its differences are about as far off as the measured ones are large. Against films' etch rates it's 27 kJ/mol (30%) off for Si, Ge and their compounds, and 44 (54%) too low for metals' oxides. It orders only 24 of 35 clear pairs of films rightly, and wrongly makes nitride faster than silica in dilute HF, and Ge slower than Si in H₂O₂."], "members": [{"member": "GeH₂(GeH₃)–GeH₃", "note": "Direct. Its record lists a doubt.", "ωB97M-V": 168.8, "PBE0-D3(BJ)": 172.8, "r²SCAN-D4": 170.7, "LC-ωPBE-D3(BJ)": 185.7, "CCSD(T)": 183.8, "ωB97M-V in C-PCM": 192.1}, {"member": "GeH(GeH₃)(OH)–GeH₃", "note": "Direct. Its record lists a doubt.", "ωB97M-V": 141.8, "PBE0-D3(BJ)": 141.6, "r²SCAN-D4": 136.6, "LC-ωPBE-D3(BJ)": 156.0, "ωB97M-V in C-PCM": 151.2}, {"member": "Ge(GeH₃)(OH)₂–GeH₃", "note": "Associative.", "ωB97M-V": 135.7, "PBE0-D3(BJ)": 129.7, "r²SCAN-D4": 122.1, "LC-ωPBE-D3(BJ)": 149.9, "ωB97M-V in C-PCM": 140.0}], "agreement": {"margin": 4.0, "all methods": {"on_each_member's_sign": {"agree": 3, "disagree": 0}, "on_each_pair's_order": {"agree": 3, "disagree": 0}}, "PBE0-D3(BJ) against ωB97M-V": {"on_each_member's_sign": {"agree": 3, "disagree": 0}, "on_each_pair's_order": {"agree": 3, "disagree": 0}, "mean_difference": -0.733, "mean_absolute_difference_as_percent_of_the_mean_size": 2.3, "mean_absolute_difference_in_changes_between_members_as_percent_of_their_mean_size": 30.2}, "r²SCAN-D4 against ωB97M-V": {"on_each_member's_sign": {"agree": 3, "disagree": 0}, "on_each_pair's_order": {"agree": 3, "disagree": 0}, "mean_difference": -5.63, "mean_absolute_difference_as_percent_of_the_mean_size": 4.6, "mean_absolute_difference_in_changes_between_members_as_percent_of_their_mean_size": 46.8}, "LC-ωPBE-D3(BJ) against ωB97M-V": {"on_each_member's_sign": {"agree": 3, "disagree": 0}, "on_each_pair's_order": {"agree": 3, "disagree": 0}, "mean_difference": 15.1, "mean_absolute_difference_as_percent_of_the_mean_size": 10.2, "mean_absolute_difference_in_changes_between_members_as_percent_of_their_mean_size": 8.2}, "ωB97M-V in C-PCM against ωB97M-V": {"on_each_member's_sign": {"agree": 3, "disagree": 0}, "on_each_pair's_order": {"agree": 3, "disagree": 0}, "mean_difference": 12.3, "mean_absolute_difference_as_percent_of_the_mean_size": 8.3, "mean_absolute_difference_in_changes_between_members_as_percent_of_their_mean_size": 57.4}}}, {"quantity": "the path's highest free energy above the separate reactants at 25 °C, in kJ/mol", "methods_and_checks": ["Each cluster is a free molecule, whose name gives the bond that breaks after a dash, or as atoms 1 and 2 of its SMILES, and one step's rate isn't a film's etch rate. The functionals' values are def2-TZVPD single points by PySCF 2.15.1, in SMD water unless another continuum is named, on B3LYP-D4's structures, which a learned potential proposed, and with B3LYP-D4's vibrations. Any CCSD(T) is Psi4 1.11's DLPNO, with MP2's correction to the basis limit and ωB97M-V's solvation. The separate reactants are the cluster alone, and the etchant with its waters, each at 1 mol/L but for water, which is pure. Every method's barrier is along the path whose top is the lowest found by ωB97M-V, though it may start from a minimum beside that path, and every method's highest free energy is on that same path, which needn't be the lowest by the other methods. These calculations missed their check against measurements. ωB97M-V's barriers are 13 kJ/mol (17%) off on average for molecules in water, and order 49 of 53 clearly different pairs rightly, but its differences are about as far off as the measured ones are large. Against films' etch rates it's 27 kJ/mol (30%) off for Si, Ge and their compounds, and 44 (54%) too low for metals' oxides. It orders only 24 of 35 clear pairs of films rightly, and wrongly makes nitride faster than silica in dilute HF, and Ge slower than Si in H₂O₂."], "members": [{"member": "GeH₂(GeH₃)–GeH₃", "ωB97M-V": 168.8, "PBE0-D3(BJ)": 172.8, "r²SCAN-D4": 170.7, "LC-ωPBE-D3(BJ)": 185.7, "CCSD(T)": 183.8, "ωB97M-V in C-PCM": 192.1}, {"member": "GeH(GeH₃)(OH)–GeH₃", "ωB97M-V": 141.8, "PBE0-D3(BJ)": 141.6, "r²SCAN-D4": 136.6, "LC-ωPBE-D3(BJ)": 156.0, "ωB97M-V in C-PCM": 151.2}, {"member": "Ge(GeH₃)(OH)₂–GeH₃", "ωB97M-V": 135.7, "PBE0-D3(BJ)": 129.7, "r²SCAN-D4": 122.1, "LC-ωPBE-D3(BJ)": 149.9, "ωB97M-V in C-PCM": 140.0}], "agreement": {"margin": 4.0, "all methods": {"on_each_member's_sign": {"agree": 3, "disagree": 0}, "on_each_pair's_order": {"agree": 3, "disagree": 0}}, "PBE0-D3(BJ) against ωB97M-V": {"on_each_member's_sign": {"agree": 3, "disagree": 0}, "on_each_pair's_order": {"agree": 3, "disagree": 0}, "mean_difference": -0.733, "mean_absolute_difference_as_percent_of_the_mean_size": 2.3, "mean_absolute_difference_in_changes_between_members_as_percent_of_their_mean_size": 30.2}, "r²SCAN-D4 against ωB97M-V": {"on_each_member's_sign": {"agree": 3, "disagree": 0}, "on_each_pair's_order": {"agree": 3, "disagree": 0}, "mean_difference": -5.63, "mean_absolute_difference_as_percent_of_the_mean_size": 4.6, "mean_absolute_difference_in_changes_between_members_as_percent_of_their_mean_size": 46.8}, "LC-ωPBE-D3(BJ) against ωB97M-V": {"on_each_member's_sign": {"agree": 3, "disagree": 0}, "on_each_pair's_order": {"agree": 3, "disagree": 0}, "mean_difference": 15.1, "mean_absolute_difference_as_percent_of_the_mean_size": 10.2, "mean_absolute_difference_in_changes_between_members_as_percent_of_their_mean_size": 8.2}, "ωB97M-V in C-PCM against ωB97M-V": {"on_each_member's_sign": {"agree": 3, "disagree": 0}, "on_each_pair's_order": {"agree": 3, "disagree": 0}, "mean_difference": 12.3, "mean_absolute_difference_as_percent_of_the_mean_size": 8.3, "mean_absolute_difference_in_changes_between_members_as_percent_of_their_mean_size": 57.4}}}, {"quantity": "the free energy of the whole reaction with the neutral reagent, between separate molecules with no explicit water at 25 °C, in kJ/mol", "methods_and_checks": ["Each cluster is a free molecule, whose name gives the bond that breaks after a dash, or as atoms 1 and 2 of its SMILES, and one step's rate isn't a film's etch rate. The functionals' values are def2-TZVPD single points by PySCF 2.15.1, in SMD water unless another continuum is named, on B3LYP-D4's structures, which a learned potential proposed, and with B3LYP-D4's vibrations. Any CCSD(T) is Psi4 1.11's DLPNO, with MP2's correction to the basis limit and ωB97M-V's solvation. The separate reactants are the cluster alone, and the etchant with its waters, each at 1 mol/L but for water, which is pure.", "Against eight measured equilibria, ωB97M-V's net reactions are 28 kJ/mol (109%) too favourable for the four in which HF replaces a borate's OH, and 6 (47%) off on average for the rest."], "members": [{"member": "GeH₂(GeH₃)–GeH₃", "ωB97M-V": 8.3, "PBE0-D3(BJ)": 20.3, "r²SCAN-D4": 10.3, "LC-ωPBE-D3(BJ)": 12.8, "CCSD(T)": 15.0, "ωB97M-V in C-PCM": 9.5}, {"member": "GeH(GeH₃)(OH)–GeH₃", "ωB97M-V": -18.9, "PBE0-D3(BJ)": -6.4, "r²SCAN-D4": -17.4, "LC-ωPBE-D3(BJ)": -14.8, "CCSD(T)": -12.7, "ωB97M-V in C-PCM": -18.7}, {"member": "Ge(GeH₃)(OH)₂–GeH₃", "ωB97M-V": -26.6, "PBE0-D3(BJ)": -15.2, "r²SCAN-D4": -27.3, "LC-ωPBE-D3(BJ)": -22.6, "CCSD(T)": -22.3, "ωB97M-V in C-PCM": -28.3}], "agreement": {"margin": 4.0, "all methods": {"on_each_member's_sign": {"agree": 3, "disagree": 0}, "on_each_pair's_order": {"agree": 3, "disagree": 0}}, "PBE0-D3(BJ) against ωB97M-V": {"on_each_member's_sign": {"agree": 3, "disagree": 0}, "on_each_pair's_order": {"agree": 3, "disagree": 0}, "mean_difference": 12.0, "mean_absolute_difference_as_percent_of_the_mean_size": 66.7, "mean_absolute_difference_in_changes_between_members_as_percent_of_their_mean_size": 3.2}, "r²SCAN-D4 against ωB97M-V": {"on_each_member's_sign": {"agree": 3, "disagree": 0}, "on_each_pair's_order": {"agree": 3, "disagree": 0}, "mean_difference": 0.933, "mean_absolute_difference_as_percent_of_the_mean_size": 7.8, "mean_absolute_difference_in_changes_between_members_as_percent_of_their_mean_size": 7.7}, "LC-ωPBE-D3(BJ) against ωB97M-V": {"on_each_member's_sign": {"agree": 3, "disagree": 0}, "on_each_pair's_order": {"agree": 3, "disagree": 0}, "mean_difference": 4.2, "mean_absolute_difference_as_percent_of_the_mean_size": 23.4, "mean_absolute_difference_in_changes_between_members_as_percent_of_their_mean_size": 1.4}, "CCSD(T) against ωB97M-V": {"on_each_member's_sign": {"agree": 3, "disagree": 0}, "on_each_pair's_order": {"agree": 3, "disagree": 0}, "mean_difference": 5.73, "mean_absolute_difference_as_percent_of_the_mean_size": 32.0, "mean_absolute_difference_in_changes_between_members_as_percent_of_their_mean_size": 6.9}, "ωB97M-V in C-PCM against ωB97M-V": {"on_each_member's_sign": {"agree": 3, "disagree": 0}, "on_each_pair's_order": {"agree": 3, "disagree": 0}, "mean_difference": -0.1, "mean_absolute_difference_as_percent_of_the_mean_size": 5.8, "mean_absolute_difference_in_changes_between_members_as_percent_of_their_mean_size": 8.3}}}]}